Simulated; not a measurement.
{"formula": "AgCuCdSiSe4", "space_group": "I-4", "property": "point defect", "of": {"defect": "Al on Si's site"}, "method": {"name": "r²SCAN supercell at one k-point, searched from several starting structures in PBEsol, corrected for its size, and set against HSE06's band edges", "program": "VASP 6.6.1, with our DFT code for the band edges and the permittivity, and pydefect 0.10.1 for the correction", "known_error": "Twenty-four acceptors' levels were 0.26 eV from measured ones on average, and mostly too deep; formation energies were 0.5 eV off for Schottky and Frenkel pairs, nearly all in halides, and a like calculation of neutral oxygen vacancies was 0.8 eV off."}, "notes": ["Charges from +1 to −1 were calculated, in a supercell of 48 atoms whose images lie 10.8 Å apart. There, at one mean-value k-point, away from Γ, VASP relaxed eight defect structures with PBEsol, and then, with r²SCAN, the best at each charge that the defect held. A relaxation stops, often at its first step in the second functional, once it is predicted to gain under 4 meV more in the first or 8 meV in the second, and that gain is counted. One that runs out of steps may have up to 50 meV left. The size correction (after Kumagai and Oba) uses a static permittivity of 10.1 to 11.6 by axis.", "The remaining notes are on the crystal's structure and ground state.", "r²SCAN puts Cu's and Ag's filled d levels too high, so such a compound's gap is typically 0.6 to 1.1 eV too narrow, and can close."], "caution": "Some of these results are doubtful; see the notes after them.", "values": {"host_band_gap_eV": 1.37, "stable_charges": [0, -1], "transition_levels": [{"charges": "0/-1", "above_valence_band_eV": 0.12, "below_conduction_band_eV": 1.25, "kind": "probably a shallow acceptor"}], "formation_energy_with_fermi_level_at_valence_band_top_eV": {"0": 0.93, "-1": 1.05}, "formation_energy_with_fermi_level_in_mid_gap_eV": 0.37, "growth_for_these_energies": {"favours_the_defect": "most", "chemical_potentials_from_elements_at_0_K_eV": {"Al": -1.87, "Si": -0.49}, "in_equilibrium_with": ["the phases into which the crystal would decompose, in its place", "elemental Ag", "solid Cd₄SiSe₆ from the Materials Project", "solid SiSe₂ (structure by analogy)", "solid AgCd₂AlSe₄ from Alexandria"]}, "unpaired_electrons": {"0": 1, "-1": 0}}, "structure": {"cell": {"a": 5.832, "c": 11.269}, "sites": [["Ag", "2a", 0, 0, 0], ["Cu", "2b", 0, 0, 0.5], ["Cd", "2c", 0, 0.5, 0.25], ["Si", "2d", 0, 0.5, 0.75], ["Se", "8g", 0.2054, 0.2622, 0.6265]], "relaxed_in": "r²SCAN", "starting_structure": "a calculated one from the Open Quantum Materials Database"}, "ground_state": {"method": "r²SCAN", "program": "our DFT code", "energy_above_hull_meV_per_atom": 12, "magnetic_order": "none"}, "notes_on_the_results": {"notes": ["Aligned by the mean electrostatic potential, HSE06's valence-band top lies 0.55 eV below r²SCAN's, and its conduction-band bottom 0.17 eV above r²SCAN's, whose gap is 0.66 eV with the supercell's settings. Unless it is said below, a deep level stays put while those edges move, so its depth changes by that edge's shift.", "At a charge of 0 the hole has a wide orbital made of the band's own states, so that hole's energy is counted from the valence-band top, and moves with it from r²SCAN to HSE06.", "At a charge of −1, it has 4 Se at 2.38 Å, where Si had 4 Se at 2.30 Å. At a charge of 0, with one unpaired electron and 48% of the atoms' spin on six Cu and one Se, it has 4 Se at 2.39 Å, where Si had 4 Se at 2.30 Å.", "These energies put the crystal 12 meV per atom above its competing phases of other formulas, which is within the functional's error, so it is taken as level with them, which narrows the chemical potentials' range or fixes them.", "With the Fermi level less than 0.32 eV below the conduction-band bottom its energy is below zero, so it would form until it had pushed the Fermi level back.", "The level (0/−1) is probably shallow, since nearly all of its depth is the correction for the cell's size. Only the nearest neighbours are listed, so longer bonds may be left out."]}, "run_times": {"this_property": ["Our DFT code, r²SCAN single point (8 atoms, 4×4×4 k-mesh): 8 s on 4 vCPUs (AMD EPYC).", "Our DFT code, HSE06 single point with band energies (8 atoms, 75 k-points, bands at 1 k-point): 58 s on 16 vCPUs (AMD EPYC).", "Our DFT code, r²SCAN single point with band energies (8 atoms, 5×5×5 k-mesh, bands at 4 k-points): 15 s on 4 vCPUs (AMD EPYC).", "Our DFT code, r²SCAN DFPT Γ-point phonons, permittivity and Born charges with their ground state (8 atoms, 200 k-points, further k-points of its own for the field's response): 75 s on 16 vCPUs (AMD EPYC).", "pydefect, finite-size charge corrections, 7 runs: 2 to 3 s each on 4 vCPUs (AMD EPYC), summing to 17 s.", "Its runs, timed or not, include those on the perfect crystal, and any on an element, but not those behind its hull of competing phases."]}}